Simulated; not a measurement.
{"formula": "BaNi3As2", "space_group": "C2/m", "property": "Bader charges", "method": {"name": "r²SCAN, with Bader's analysis of the density", "program": "our DFT code", "known_error": "In our tests on over 100 crystals, our DFT code's and VASP's mean charges of an element differed by 0.01 e in the median, and by about 0.3 e at most, in perchlorates, where our DFT code's match a calculation with all the electrons."}, "notes": ["Sites are numbered by element in the order of the structure's list, and are given only where an element's atoms differ by 0.05 e or more.", "A Bader charge is not an oxidation state: in a salt it's usually smaller, and in an alloy it also counts how the atoms share the space.", "Our own script averages the atoms' charges, and gives any maximum of the density on a bond between two like atoms of a non-metal or metalloid to those atoms.", "Electrons between the atoms, as in an electride, count as an atom's unless the density has a maximum there."], "structure": {"cell": {"a": 15.201, "b": 3.904, "c": 7.89, "beta": 112.95}, "sites": [["Ba", "4i", 0.1425, 0, 0.0573], ["Ni", "4i", 0.0459, 0, 0.4042], ["Ni", "4i", 0.3111, 0, 0.5443], ["Ni", "4i", 0.4132, 0, 0.3677], ["As", "4i", 0.1889, 0, 0.6574], ["As", "4i", 0.4715, 0, 0.7561]], "relaxed_in": "r²SCAN", "starting_structure": "a calculated one from the Alexandria database"}, "values": {"mean_charges_e": {"Ba": 1.24, "Ni": 0.03, "As": -0.66}, "charges_of_unlike_sites_e": {"As1": -0.62, "As2": -0.7}, "mean_basin_volumes_Å3": {"Ba": 26.3, "Ni": 12.7, "As": 21.6}}, "ground_state": {"method": "r²SCAN", "program": "our DFT code", "energy_above_hull_meV_per_atom": 53, "magnetic_order": "none"}, "run_times": {"this_property": ["Our DFT code, r²SCAN single point with Bader charges (12 atoms, 480 k-points): 36 s on 16 vCPUs (AMD EPYC)."]}}